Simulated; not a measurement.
{"formula": "ZnBeTe2", "space_group": "Cm", "property": "piezoelectric response", "method": {"name": "r²SCAN+rVV10, from the Berry phases and stresses of strained cells, the Born charges and the vibrations at Γ, at 0 K, with the response to a field in r²SCAN", "program": "dft", "known_error": "In our tests of r²SCAN on three crystals like wurtzite, d₃₃ was 2 to 20% from the measured one, and a soft crystal's coefficients, or those whose electrons' and atoms' parts largely cancel, can be much further off."}, "notes": ["The coefficients are the independent ones of one domain, in Voigt's notation, with x along a and y in the plane of a and b. e is for a held strain, and d for a free crystal. Both change sign in the inverted crystal.", "The values leave out spin–orbit coupling.", "The remaining notes are on the crystal's structure and ground state.", "The gap in r²SCAN+rVV10 is typically 20 to 30% too narrow, by our tests.", "With spin–orbit coupling a gap in r²SCAN+rVV10 is usually too narrow, so it needn't be nearer the real one than the gap without."], "caution": "Some of these results are doubtful; see the notes after them.", "structure": {"cell": {"a": 13.708, "b": 4.135, "c": 7.194, "beta": 99.76}, "sites": [["Zn", "2a", 0, 0, 0], ["Zn", "2a", 0.2452, 0, 0.7389], ["Be", "2a", 0.4945, 0, 0.4875], ["Be", "2a", 0.7491, 0, 0.249], ["Te", "2a", 0.1941, 0, 0.074], ["Te", "2a", 0.439, 0, 0.7916], ["Te", "2a", 0.6757, 0, 0.5368], ["Te", "2a", 0.9306, 0, 0.3193]], "relaxed_in": "r²SCAN+rVV10", "starting_structure": "a calculated one from the Alexandria database"}, "values": {"largest_longitudinal_e_C_per_m2": 0.14, "largest_longitudinal_d_pC_per_N": 1.7, "largest_shear_d_pC_per_N": 3.2, "size_of_hydrostatic_d_pC_per_N": 0.1, "largest_longitudinal_g_mV_m_per_N": 20.0, "largest_thickness_coupling_k2_percent": 0.2, "largest_shear_thickness_coupling_k2_percent": 0.5, "largest_clamped_film_e31f_C_per_m2": 0.12, "largest_harvesting_figure_GPa": 0.18, "e_C_per_m2": {"e11": -0.1, "e12": 0.04, "e13": 0.07, "e15": -0.04, "e24": 0.12, "e26": 0.06, "e31": -0.05, "e32": 0.07, "e33": -0.05, "e35": 0.06}, "d_pC_per_N": {"d11": -1.2, "d12": 0.5, "d13": 0.8, "d15": -1.0, "d24": 2.8, "d26": 1.6, "d31": -0.5, "d32": 0.9, "d33": -0.5, "d35": 1.4}, "elastic_constants_GPa": {"C11": 111, "C12": 25.1, "C13": 33.1, "C22": 104, "C23": 38.5, "C33": 100, "C44": 38.1, "C55": 33.5, "C66": 25.7, "C15": 3.1, "C25": 7.4, "C35": -11.0, "C46": 7.6}}, "ground_state": {"method": "r²SCAN+rVV10", "program": "dft", "energy_above_hull_meV_per_atom": 12, "magnetic_order": "none"}, "notes_on_the_results": {"notes": ["The longitudinal e is largest in size along (x, y, z) = (0.26, 0.82, 0.52), at +0.14 C/m². Of that, +0.70 comes from the electrons with the atoms held, and −0.56 from the atoms' shifts.", "A plate's most nearly longitudinal thickness vibration has a coupling k² of up to 0.2%, with the plate's normal along (x, y, z) = (0.26, 0.82, 0.51). Along it, the static permittivity with the cell held is 9.3, and the stiffness against stretching is 112 GPa. A shear thickness vibration's k² is up to 0.5%, with the normal along b. Its motion is along (x, y, z) = (0.43, 0.00, 0.90), with an e of 0.14 C/m² in size and a stiffness at zero field of 41.8 GPa. The static permittivity along that normal is 9.4.", "In a film that its substrate holds in the plane, the transverse coefficient e₃₁,f, which is the charge on its faces for a stretch in the plane, is up to 0.12 C/m² in size, with the film's normal along (x, y, z) = (0.29, 0.82, 0.49). With that normal, e₃₁,f is −0.12 C/m² for a stretch along (x, y, z) = (0.60, −0.55, 0.58), against −0.09 for one across that. Of the −0.12, −0.54 comes from the electrons with the atoms held, and +0.42 from the atoms' shifts. The harvesting figure e₃₁,f²/ε is up to 0.18 GPa, with the normal along (x, y, z) = (0.29, 0.82, 0.49), where the film's relative permittivity is 9.4.", "In size, the largest longitudinal d is 1.7 pC/N, along (x, y, z) = (0.26, 0.81, 0.52). The largest voltage coefficient g of a plate with electrodes on its faces, which is d over the free crystal's permittivity, both along its normal, is 20.0 mV m/N, along (x, y, z) = (0.26, 0.81, 0.52). The largest shear coefficient of any cut is 3.2 pC/N in size, with the field along b, and the shear in a plane that contains the field. The hydrostatic coefficient, which is the polarisation that an equal pressure on all sides gives, is 0.1 pC/N in size.", "The electrons' and the atoms' parts largely cancel, so e and the figures that follow from it are rough."]}, "run_times": {"this_property": ["r²SCAN+rVV10 finite-difference Γ-point phonons with their ground state (8 atoms, 80 k-points): 85 s on 16 vCPUs (AMD EPYC).", "r²SCAN DFPT permittivity and Born charges with their ground state (8 atoms, 80 k-points, further k-points of its own for the field's response): 41 s on 16 vCPUs (AMD EPYC).", "r²SCAN+rVV10 single point with Berry-phase polarisation, 5 runs (8 atoms, 144 k-points): 20 to 22 s each on 4 vCPUs (AMD EPYC), summing to 1.8 min.", "r²SCAN+rVV10 single point with Berry-phase polarisation, 4 runs (8 atoms, 144 k-points): 11 to 14 s each on 16 vCPUs (AMD EPYC), summing to 50 s.", "Together these used 54 vCPU-minutes."]}}